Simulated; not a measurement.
{"material": "amorphous SiO₂/largely crystalline HfO₂ with an oxide layer of 50% Ge and 50% Y", "family": "dipole layers between amorphous silica and largely crystalline hafnia", "design": {"dopant": "Y", "codopant": "Ge", "share": 50}, "added_cations_1e14_per_cm2": {"Ge": 3.63, "Y": 3.63}, "method": "Learned potentials made this structure. NEP89 quenched the two films, and PET-MAD relaxed them, and then, with every mass set to 25 u, melted the middle of the stack at 5000 K, held it at 3200 K for 4.5 ps, cooled it to 1400 K in 9 ps and then to 100 K, and relaxed it. r²SCAN at 500 eV (PAW, Γ point, dipole correction) then relaxed it for up to 12 steps, towards 0.12 eV/Å. Atoms tagged 0 stayed where the potentials put them, and those tagged 2 moved as one body. The undoped stacks' and crystalline oxides' values were calculated beforehand in the DFT code, with the same PAW files. A threshold shift is the vacuum step of a blank, which is the same stack with a layer of HfO₂, less this stack's.", "check_against_measurements": "This method missed its check: for six elements, differences between mean shifts were 0.32 V off, where 0.25 was allowed and predicting no change gives 0.44. That supports a large change's direction, and not its size. The other quantities are unchecked. No measured shift was compared for Ge. Measured with Y alone, in other stacks: −0.14 V for 0.1 nm of its oxide, and −0.22 V for 0.7 nm (Zheng et al., IEEE Transactions on Electron Devices, 2022).", "limits": "There is no silicon channel, gate metal or fixed charge, and the layer was put at the interface by hand. The potentials have no explicit long-range electrostatics. PET-MAD's energies favour large dipoles more than r²SCAN's do, so it probably exaggerates differences between layers. The slab's free faces can set its gap. The melt's height is fixed by an assumed volume for each oxide, which the added thickness mostly repeats.", "note": "This is one small glass. Its step scatters from glass to glass by 0.6 to 1.2 V, depending on the layer, so only the mean of many is a prediction. A state's shares are as the DFT code divides it among the atoms, and another division would give other shares.", "zero_of_the_shifts": "The blank only adds HfO₂ to HfO₂, which should shift nothing, yet its vacuum step lies 0.26 ± 0.05 V from that of the stack with no layer, for an unknown cause. So the zero of these shifts is unsure by about that much, and those from the blank were mostly more negative than the measured ones. This layer's mean shift is negative from the blank and positive from the stack with no layer, so the calculation doesn't show which way it moves a threshold.", "threshold_shift_of_all_cells_V": {"mean": -0.162, "standard_error": 0.073, "cells": 127, "mean_from_the_stack_with_no_layer": 0.098}, "r2SCAN": {"vacuum_step_hafnia_less_silica_eV": -1.793, "slab_gap_eV": 3.811, "highest_filled_state_shares": {"O": 0.94, "Si": 0.04, "Hf": 0.0, "Ge": 0.0, "Y": 0.01}, "lowest_empty_state_shares": {"O": 0.51, "Si": 0.0, "Hf": 0.21, "Ge": 0.24, "Y": 0.04}, "threshold_shift_V": -0.131, "largest_force_left_eV_per_angstrom": 0.291, "dopants": {"Ge": {"effective_coordination_number": 4.07, "oxygen_bond_angstrom": 1.785, "share_of_its_oxygens_on_Si": 0.06, "share_of_its_oxygens_on_Hf": 0.71}, "Y": {"effective_coordination_number": 5.27, "oxygen_bond_angstrom": 2.287, "share_of_its_oxygens_on_Si": 0.22, "share_of_its_oxygens_on_Hf": 0.56}}, "Si_O_Si_bridges": 46, "oxygens_on_one_Si": 4, "O_O_bonds": 0}, "structure_from_the_learned_potentials": {"cell_angstrom": [10.5, 10.5, 29.0], "elements": "O O O O O Si O Si O O O O Si O Si O Si O Si O O O O Si O Si Si Si O Si O O O Si O Si Si O Si Si O O Si O O Si O Si O O O O O O O Si Si O O O O Si O O O O O O Si O O Si O O O O Hf O Hf Hf Hf Hf O O O O O O O Hf O O O O O O Hf O Hf Hf O O O O O O Hf O O O O Hf O Hf O O O Hf O Hf O O O O Hf O O O O O Hf Hf Hf O O Hf Hf O O Hf O Hf Hf Hf O O O Ge Ge O O O Y Ge O Y O O Ge O Y O O O Y O", "tags": "1110100010101001100111111110100100011111110100100011001110100000010000101121112222212122212111212212111121221121212122222211221222121111121121121111111111111111111111", "positions_angstrom": [[4.114, 1.782, 10.288], [2.712, 7.8, 9.907], [3.025, 6.016, 11.687], [7.817, 4.798, 7.937], [7.078, 5.451, 15.035], [1.522, 1.25, 6.186], [5.402, 3.393, 7.68], [4.64, 0.647, 6.318], [7.861, 0.106, 10.974], [2.52, 8.545, 5.366], [4.151, 4.663, 9.71], [1.077, 5.396, 6.667], [4.436, 0.448, 9.41], [9.558, 6.74, 7.898], [8.636, 4.002, 6.781], [9.654, 0.857, 9.303], [3.047, 7.669, 11.524], [3.071, 0.876, 6.072], [10.462, 2.067, 8.54], [6.194, 10.236, 12.876], [0.002, 4.255, 12.112], [7.414, 6.598, 9.624], [3.989, 1.207, 12.884], [9.721, 5.603, 11.63], [9.92, 1.695, 11.751], [0.314, 8.517, 12.56], [5.181, 0.611, 13.79], [1.106, 8.886, 6.084], [7.561, 8.023, 14.359], [4.436, 5.568, 5.685], [0.708, 10.421, 5.624], [0.54, 2.988, 9.751], [4.964, 9.688, 5.684], [10.241, 6.297, 6.479], [1.336, 2.779, 5.581], [6.58, 9.722, 11.392], [4.258, 5.07, 11.271], [10.19, 9.579, 11.456], [3.567, 2.266, 11.756], [9.436, 0.396, 10.875], [4.393, 8.15, 12.219], [9.653, 5.364, 10.016], [2.011, 4.146, 6.213], [1.9, 8.465, 12.312], [1.316, 8.785, 7.71], [4.153, 4.334, 8.165], [1.968, 2.462, 11.842], [5.995, 3.208, 6.156], [0.04, 7.7, 5.701], [4.352, 5.691, 7.306], [6.808, 3.138, 17.65], [6.993, 8.159, 11.584], [7.597, 3.036, 6.05], [9.241, 5.176, 5.812], [2.993, 10.241, 9.218], [0.482, 2.873, 11.371], [7.042, 6.598, 11.193], [9.753, 3.099, 7.522], [5.661, 5.843, 11.57], [5.626, 4.54, 5.291], [3.855, 8.33, 7.605], [4.02, 8.399, 5.976], [4.667, 7.1, 5.239], [5.421, 1.825, 5.552], [1.115, 1.322, 7.732], [5.47, 10.014, 10.246], [2.792, 3.655, 7.566], [5.012, 0.698, 7.902], [2.661, 8.774, 8.628], [3.067, 4.83, 5.171], [4.269, 3.687, 12.098], [8.626, 5.834, 8.867], [5.578, 0.171, 16.822], [2.412, 0.69, 16.317], [2.2, 2.051, 23.827], [8.83, 7.574, 16.545], [3.863, 9.528, 19.826], [7.163, 8.373, 18.446], [7.449, 8.448, 23.4], [2.198, 5.862, 22.305], [0.449, 8.449, 23.403], [0.449, 3.198, 23.402], [7.449, 6.975, 22.012], [9.334, 0.391, 20.222], [0.448, 9.7, 21.818], [3.948, 2.843, 18.103], [0.45, 1.727, 22.013], [5.7, 7.303, 23.826], [0.45, 4.45, 21.82], [0.324, 4.471, 16.213], [9.197, 9.742, 23.774], [4.505, 9.866, 14.708], [2.245, 5.672, 19.803], [0.487, 8.1, 18.097], [9.198, 2.051, 23.826], [7.605, 0.715, 18.32], [3.95, 8.448, 23.404], [7.448, 1.726, 22.012], [5.652, 1.603, 18.414], [5.698, 5.862, 22.304], [0.653, 2.962, 17.833], [4.076, 5.595, 17.698], [5.592, 5.501, 20.155], [9.134, 5.603, 20.156], [2.198, 7.302, 23.829], [0.501, 0.408, 18.182], [5.698, 0.613, 22.302], [9.199, 7.301, 23.828], [5.733, 0.118, 20.112], [2.2, 8.398, 19.905], [3.947, 4.448, 21.821], [0.464, 9.536, 19.712], [7.448, 9.699, 21.817], [2.475, 7.151, 18.268], [3.947, 9.698, 21.819], [4.526, 7.806, 18.942], [2.196, 9.743, 23.777], [2.198, 0.613, 22.303], [0.449, 6.976, 22.014], [9.199, 0.613, 22.301], [5.699, 2.052, 23.827], [5.698, 4.494, 23.779], [9.246, 0.132, 16.328], [7.208, 5.872, 18.194], [7.449, 3.198, 23.403], [3.949, 1.726, 22.014], [9.234, 8.401, 19.922], [3.948, 6.974, 22.016], [7.446, 4.449, 21.82], [2.196, 4.493, 23.78], [7.257, 4.265, 19.582], [9.199, 5.862, 22.304], [7.681, 9.811, 19.779], [2.116, 3.138, 19.884], [2.193, 3.88, 15.7], [2.223, 1.687, 18.403], [3.932, 4.282, 19.61], [9.198, 4.491, 23.776], [2.168, 0.413, 20.178], [9.366, 1.685, 17.687], [5.699, 9.744, 23.776], [0.281, 4.187, 19.606], [9.093, 6.99, 18.487], [3.949, 3.197, 23.404], [10.341, 6.998, 12.12], [9.245, 3.028, 16.127], [6.021, 1.741, 14.572], [8.378, 6.621, 15.069], [3.877, 10.172, 16.411], [5.711, 2.967, 19.984], [4.183, 5.819, 14.754], [1.784, 6.194, 16.577], [7.396, 9.404, 16.224], [3.224, 5.265, 16.024], [10.29, 5.369, 17.97], [5.337, 7.504, 14.077], [0.1, 8.898, 14.111], [3.838, 0.348, 18.375], [5.852, 7.072, 17.955], [9.051, 3.104, 19.368], [0.669, 9.495, 16.113], [8.14, 5.746, 12.066], [5.719, 7.753, 16.366], [2.948, 8.698, 16.876], [7.129, 3.374, 15.507], [9.829, 5.629, 14.923]]}, "structure_after_r2SCAN": {"cell_angstrom": [10.5, 10.5, 29.0], "elements": "O O O O O Si O Si O O O O Si O Si O Si O Si O O O O Si O Si Si Si O Si O O O Si O Si Si O Si Si O O Si O O Si O Si O O O O O O O Si Si O O O O Si O O O O O O Si O O Si O O O O Hf O Hf Hf Hf Hf O O O O O O O Hf O O O O O O Hf O Hf Hf O O O O O O Hf O O O O Hf O Hf O O O Hf O Hf O O O O Hf O O O O O Hf Hf Hf O O Hf Hf O O Hf O Hf Hf Hf O O O Ge Ge O O O Y Ge O Y O O Ge O Y O O O Y O", "tags": "1110100010101001100111111110100100011111110100100011001110100000010000101121112222212122212111212212111121221121212122222211221222121111121121121111111111111111111111", "positions_angstrom": [[3.922, 2.007, 10.026], [2.678, 7.768, 9.898], [3.124, 6.071, 11.832], [7.817, 4.798, 7.937], [6.649, 5.497, 14.47], [1.522, 1.25, 6.186], [5.402, 3.393, 7.68], [4.64, 0.647, 6.318], [7.862, 0.324, 11.19], [2.52, 8.545, 5.366], [4.1, 4.791, 9.683], [1.077, 5.396, 6.667], [4.375, 0.572, 9.384], [9.558, 6.74, 7.898], [8.636, 4.002, 6.781], [9.585, 0.907, 9.296], [3.016, 7.74, 11.504], [3.071, 0.876, 6.072], [10.462, 2.067, 8.54], [6.065, 10.343, 12.982], [-0.19, 4.216, 12.134], [7.414, 6.64, 9.569], [3.8, 1.14, 12.462], [9.666, 5.605, 11.596], [10.108, 1.61, 11.765], [0.231, 8.484, 12.343], [4.734, 0.567, 13.632], [1.106, 8.886, 6.084], [6.984, 7.966, 13.918], [4.436, 5.568, 5.685], [0.708, 10.421, 5.624], [0.525, 2.998, 9.742], [4.964, 9.688, 5.684], [10.241, 6.297, 6.479], [1.336, 2.779, 5.581], [6.538, 9.936, 11.47], [4.311, 5.139, 11.224], [10.135, 9.513, 11.21], [3.52, 2.421, 11.556], [9.429, 0.426, 10.859], [4.372, 8.225, 12.159], [9.566, 5.259, 10.015], [2.011, 4.146, 6.213], [1.845, 8.524, 12.286], [1.316, 8.785, 7.71], [4.153, 4.334, 8.165], [1.999, 2.849, 11.806], [5.995, 3.208, 6.156], [0.04, 7.7, 5.701], [4.352, 5.691, 7.306], [6.008, 3.22, 17.383], [6.964, 8.39, 11.314], [7.597, 3.036, 6.05], [9.241, 5.176, 5.812], [3.003, 10.223, 9.257], [0.462, 2.926, 11.358], [7.028, 6.813, 11.116], [9.753, 3.099, 7.522], [5.684, 5.971, 11.534], [5.626, 4.54, 5.291], [3.855, 8.33, 7.605], [4.02, 8.399, 5.976], [4.667, 7.1, 5.239], [5.421, 1.825, 5.552], [1.115, 1.322, 7.732], [5.448, 10.364, 10.356], [2.792, 3.655, 7.566], [5.012, 0.698, 7.902], [2.661, 8.774, 8.628], [3.067, 4.83, 5.171], [4.425, 3.717, 11.992], [8.626, 5.834, 8.867], [4.915, -0.068, 16.624], [1.753, 0.608, 15.958], [1.499, 2.015, 23.43], [8.22, 7.563, 16.112], [3.18, 9.47, 19.428], [6.568, 8.419, 17.976], [6.748, 8.412, 23.004], [1.497, 5.826, 21.908], [-0.252, 8.414, 23.006], [-0.252, 3.162, 23.006], [6.749, 6.939, 21.616], [8.655, 0.37, 19.833], [-0.252, 9.664, 21.421], [3.236, 2.79, 17.694], [-0.251, 1.691, 21.616], [4.999, 7.267, 23.43], [-0.251, 4.414, 21.423], [-0.35, 4.397, 15.823], [8.496, 9.706, 23.377], [3.899, 9.879, 14.399], [1.513, 5.646, 19.514], [-0.16, 8.027, 17.703], [8.497, 2.015, 23.429], [6.908, 0.814, 17.979], [3.249, 8.412, 23.007], [6.747, 1.69, 21.615], [4.932, 1.557, 18.054], [4.997, 5.826, 21.908], [-0.08, 2.908, 17.45], [3.278, 5.407, 17.509], [4.914, 5.455, 19.786], [8.48, 5.606, 19.748], [1.498, 7.266, 23.432], [-0.204, 0.352, 17.789], [4.997, 0.577, 21.905], [8.498, 7.265, 23.431], [5.044, 0.065, 19.72], [1.54, 8.35, 19.48], [3.246, 4.412, 21.424], [-0.204, 9.488, 19.324], [6.748, 9.663, 21.42], [1.814, 7.03, 17.873], [3.246, 9.662, 21.422], [3.916, 7.755, 18.558], [1.496, 9.707, 23.38], [1.497, 0.577, 21.906], [-0.252, 6.94, 21.617], [8.498, 0.578, 21.904], [4.998, 2.016, 23.43], [4.997, 4.458, 23.382], [8.538, 0.128, 15.93], [6.559, 5.882, 17.817], [6.748, 3.162, 23.006], [3.248, 1.69, 21.617], [8.553, 8.394, 19.5], [3.248, 6.939, 21.62], [6.746, 4.413, 21.423], [1.495, 4.457, 23.383], [6.527, 4.224, 19.2], [8.498, 5.826, 21.907], [7.01, 9.837, 19.369], [1.406, 3.096, 19.482], [1.489, 3.631, 15.38], [1.504, 1.639, 18.016], [3.227, 4.206, 19.263], [8.497, 4.456, 23.379], [1.455, 0.367, 19.796], [8.644, 1.698, 17.257], [4.998, 9.708, 23.379], [-0.422, 4.168, 19.223], [8.47, 6.976, 18.074], [3.248, 3.162, 23.007], [10.489, 6.936, 11.866], [8.425, 3.134, 15.812], [5.317, 1.731, 14.582], [7.965, 6.655, 14.579], [3.223, 10.088, 16.063], [4.973, 2.892, 19.652], [4.056, 4.99, 14.874], [1.286, 6.025, 16.117], [6.731, 9.409, 15.645], [2.651, 4.856, 15.856], [9.688, 5.365, 17.556], [4.926, 6.908, 13.89], [-0.282, 8.805, 13.818], [3.118, 0.339, 18.038], [5.305, 7.159, 17.612], [8.343, 3.109, 18.985], [0.035, 9.498, 15.822], [8.137, 6.026, 12.04], [5.071, 7.608, 15.959], [2.303, 8.619, 16.556], [6.144, 3.585, 15.269], [9.406, 5.681, 14.493]]}, "run_times": ["melt and quench of 2 cells with the learned potential PET-MAD, 64 runs (166 atoms): 2,985 to 5,822 s each on 4 vCPUs (AMD EPYC, Intel Xeon).", "r²SCAN relaxation, 128 runs (166 atoms): 103 to 894 s each on 16 vCPUs (AMD EPYC, Intel Xeon).", "HSE06 single point, 4 runs (166 atoms): 470 to 863 s each on 16 vCPUs (AMD EPYC, Intel Xeon)."]}